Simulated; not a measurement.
{"formula": "Sc2Se3", "space_group": "Fddd", "property": "phonon spectrum", "method": {"name": "harmonic phonons by finite displacements in r²SCAN", "program": "The DFT code for the forces and phonopy 4.13 for the interpolation, with our own scripts for the force constants and sums", "known_error": "In our tests of r²SCAN on insulators without moments, the highest optical frequency at Γ, without any longitudinal shift, was typically 1.3% from the measured one (91 crystals) and the entropy at 298 K 1.2% (62), with nine in ten within about 6 and 4%, but one soft polar mode was 30% too low."}, "notes": ["The force constants are from frozen waves at 5 distinct wavevectors, on a superlattice that is at least 13 Å across.", "The LO–TO splitting is from Born charges and ε∞ found by perturbation theory with r²SCAN.", "The optical frequencies at Γ are without the shift of the longitudinal modes.", "The sums over the modes are given whether or not the crystal survives to each temperature, and leave out anharmonicity and thermal expansion.", "An instability between the calculated wavevectors could be missed, as could a weak one to a uniform strain.", "The Debye temperature is that of a Debye spectrum with the same mean frequency, and can lie far from the usual one, which rests on the sound waves.", "The dispersion's lines are in the reciprocal axes of the conventional cell, and run from Γ up to the wave that doubles the primitive cell. A point with * is interpolated, which is least sure for the lowest branches, and can make a real mode imaginary. At ζ = 0 the longitudinal modes have their shift for that direction.", "Wavevectors q are in the reciprocal axes of the conventional cell. After ≡ comes the shortest equivalent one."], "structure": {"origin_choice": 2, "cell": {"a": 7.724, "b": 10.88, "c": 23.077}, "sites": [["Sc", "16g", 0.125, 0.125, 0.042], ["Sc", "16g", 0.125, 0.125, 0.3762], ["Se", "16e", 0.3704, 0.125, 0.125], ["Se", "32h", 0.1198, 0.3722, 0.2066]], "relaxed_in": "r²SCAN", "starting_structure": "a calculated one from the Materials Project"}, "values": {"has_imaginary_modes": false, "highest_frequency_cm-1": 307, "optical_frequencies_at_gamma_cm-1": [60, 76, 83, 89, 92, 96, 107, 108, 109, 113, 114, 115, 115, 117, 125, 127, 128, 129, 132, 139, 141, 145, 147, 150, 150, 156, 157, 159, 165, 165, 167, 178, 180, 181, 183, 185, 187, 188, 189, 196, 197, 199, 201, 202, 203, 203, 205, 230, 234, 242, 259, 273, 275, 283, 292, 293, 299], "highest_longitudinal_frequency_at_gamma_cm-1": 306, "frequencies_at_zone_boundary_cm-1": {"q = (0, 0, 1)": [37, 37, 43, 43, 67, 67, 92, 92, 103, 103, 110, 110, 114, 114, 115, 115, 117, 117, 129, 129, 129, 129, 142, 142, 146, 146, 147, 147, 153, 153, 167, 167, 173, 173, 181, 181, 182, 182, 190, 190, 194, 194, 195, 195, 196, 196, 203, 203, 215, 215, 246, 246, 255, 255, 269, 269, 299, 299, 305, 305], "q = (1/2, 1/2, 1/2)": [54, 63, 69, 71, 83, 88, 89, 95, 98, 99, 101, 104, 110, 111, 113, 114, 116, 126, 126, 127, 130, 133, 140, 140, 141, 145, 153, 155, 157, 158, 161, 164, 171, 171, 173, 174, 185, 185, 188, 188, 192, 195, 197, 197, 199, 202, 203, 208, 221, 226, 230, 246, 248, 255, 273, 273, 281, 283, 292, 304], "q = (0, 1, 0)": [58, 58, 71, 71, 84, 84, 89, 89, 95, 95, 98, 98, 110, 110, 111, 111, 117, 117, 122, 122, 132, 132, 138, 138, 144, 144, 153, 153, 156, 156, 164, 164, 175, 175, 176, 176, 182, 182, 188, 188, 190, 190, 192, 192, 196, 196, 203, 203, 204, 204, 239, 239, 250, 250, 270, 270, 290, 290, 304, 304], "q = (1, 0, 0) ≡ (0, 1, 1)": [59, 59, 76, 76, 89, 89, 90, 90, 93, 93, 99, 99, 103, 103, 108, 108, 113, 113, 126, 126, 134, 134, 139, 139, 142, 142, 150, 150, 158, 158, 167, 167, 173, 173, 179, 179, 182, 182, 187, 187, 190, 190, 193, 193, 202, 202, 203, 203, 204, 204, 222, 222, 262, 262, 275, 275, 284, 284, 307, 307]}, "dispersion_cm-1": {"(ζ, 0, 0)": {"ζ = 0": [0, 0, 0, 60, 76, 83, 89, 92, 96, 107, 108, 109, 113, 114, 115, 115, 117, 125, 127, 128, 129, 132, 139, 141, 145, 147, 150, 150, 156, 157, 159, 165, 167, 167, 178, 181, 183, 185, 187, 188, 189, 196, 197, 199, 201, 201, 203, 203, 205, 228, 234, 242, 259, 259, 273, 283, 292, 293, 299, 302], "ζ = 1/2*": [50, 61, 68, 70, 71, 82, 85, 94, 95, 98, 101, 101, 107, 109, 115, 115, 116, 120, 124, 126, 128, 133, 140, 141, 144, 147, 149, 150, 159, 164, 169, 169, 169, 170, 179, 183, 185, 186, 187, 191, 196, 197, 199, 201, 202, 204, 204, 207, 219, 225, 228, 229, 241, 267, 275, 277, 284, 287, 288, 295], "ζ = 1": [59, 59, 76, 76, 89, 89, 90, 90, 93, 93, 99, 99, 103, 103, 108, 108, 113, 113, 126, 126, 134, 134, 139, 139, 142, 142, 150, 150, 158, 158, 167, 167, 173, 173, 179, 179, 182, 182, 187, 187, 190, 190, 193, 193, 202, 202, 203, 203, 204, 204, 222, 222, 262, 262, 275, 275, 284, 284, 307, 307]}, "(0, ζ, 0)": {"ζ = 0": [0, 0, 0, 60, 76, 83, 89, 92, 96, 107, 108, 110, 113, 114, 115, 115, 117, 125, 128, 129, 132, 132, 139, 141, 145, 147, 150, 150, 156, 157, 159, 165, 165, 167, 178, 180, 181, 183, 185, 187, 189, 196, 197, 199, 201, 201, 202, 203, 205, 230, 234, 242, 259, 273, 275, 276, 283, 293, 299, 306], "ζ = 1/2*": [35, 37, 66, 77, 79, 82, 86, 90, 92, 98, 106, 108, 110, 110, 113, 119, 121, 126, 128, 130, 134, 135, 136, 138, 142, 148, 149, 154, 154, 154, 158, 164, 167, 171, 174, 178, 180, 182, 185, 186, 189, 194, 194, 196, 197, 198, 200, 206, 211, 214, 219, 248, 254, 257, 277, 283, 287, 292, 299, 305], "ζ = 1": [58, 58, 71, 71, 84, 84, 89, 89, 95, 95, 98, 98, 110, 110, 111, 111, 117, 117, 122, 122, 132, 132, 138, 138, 144, 144, 153, 153, 156, 156, 164, 164, 175, 175, 176, 176, 182, 182, 188, 188, 190, 190, 192, 192, 196, 196, 203, 203, 204, 204, 239, 239, 250, 250, 270, 270, 290, 290, 304, 304]}, "(0, 0, ζ)": {"ζ = 0": [0, 0, 0, 60, 76, 83, 89, 92, 96, 107, 108, 109, 113, 114, 115, 115, 117, 125, 127, 128, 129, 133, 139, 141, 145, 147, 150, 150, 156, 157, 159, 165, 165, 167, 178, 180, 183, 185, 187, 188, 189, 194, 196, 197, 199, 201, 201, 203, 205, 230, 234, 242, 252, 273, 275, 283, 292, 293, 299, 301], "ζ = 1/2*": [19, 21, 35, 52, 62, 88, 91, 92, 99, 103, 105, 108, 113, 114, 115, 115, 117, 123, 128, 129, 129, 131, 140, 143, 144, 145, 148, 152, 153, 155, 163, 167, 169, 170, 179, 180, 185, 185, 188, 189, 190, 194, 195, 196, 197, 200, 203, 204, 204, 227, 234, 245, 258, 262, 267, 279, 296, 299, 301, 303], "ζ = 1": [37, 37, 43, 43, 67, 67, 92, 92, 103, 103, 110, 110, 114, 114, 115, 115, 117, 117, 129, 129, 129, 129, 142, 142, 146, 146, 147, 147, 153, 153, 167, 167, 173, 173, 181, 181, 182, 182, 190, 190, 194, 194, 195, 195, 196, 196, 203, 203, 215, 215, 246, 246, 255, 255, 269, 269, 299, 299, 305, 305]}}, "density_of_states": {"bin_width_cm-1": 20, "percent_of_modes": [0, 1, 3, 4, 9, 12, 10, 11, 10, 15, 7, 4, 3, 3, 6, 1]}, "mean_frequency_cm-1": 164, "mean_frequency_by_element_cm-1": {"Sc": 197, "Se": 142}, "debye_temperature_of_the_mean_frequency_K": 315, "widest_gap_cm-1": 0, "zero_point_energy_meV_per_atom": 30.5, "vibrational_free_energy_meV_per_atom": {"50 K": 30, "100 K": 26, "200 K": 8, "298 K": -22, "600 K": -157, "1000 K": -394}, "vibrational_entropy_J_per_K_mol_atoms": {"50 K": 3.1, "100 K": 11.1, "200 K": 24.5, "298 K": 33.6, "600 K": 50.5, "1000 K": 63.1}, "isochoric_heat_capacity_J_per_K_mol_atoms": {"50 K": 7.0, "100 K": 16.0, "200 K": 22.0, "298 K": 23.5, "600 K": 24.6, "1000 K": 24.8}, "isochoric_specific_heat_at_298_K_J_per_g_K": 0.36, "mean_on_site_force_constant_N_per_m": {"Sc": 115, "Se": 106}, "rms_displacement_along_one_axis_at_298_K_Å": {"Sc": 0.093, "Se": 0.089}, "rms_displacement_along_one_axis_at_0_K_Å": {"Sc": 0.048, "Se": 0.042}, "rms_displacement_by_axis_at_298_K_Å": {"Sc": {"a": 0.095, "b": 0.094, "c": 0.09}, "Se": {"a": 0.09, "b": 0.089, "c": 0.089}}}, "ground_state": {"method": "r²SCAN", "program": "dft", "energy_above_hull_meV_per_atom": 0, "magnetic_order": "none"}, "notes_on_the_results": {"notes": ["The zone's boundary is listed only where a wave doubles the cell. The softest mode there has 71% of its kinetic energy on Se and 29% on Sc, and moves the atoms mostly along b.", "The spectrum has no gap wider than 6 cm⁻¹.", "The remaining notes are on the crystal's structure and ground state.", "At its size, the gap in r²SCAN is typically 20 to 40% too narrow, by our tests, and can be under half the real one."]}, "run_times": {"this_property": ["r²SCAN single point, 75 runs: from 27 s (20 atoms, 144 k-points) to 4.3 min (40 atoms, 72 k-points) on 16 vCPUs, summing to 2.6 h.", "r²SCAN DFPT permittivity and Born charges with their ground state (20 atoms, 48 k-points, further k-points of its own for the field's response): 1.9 min on 16 vCPUs (AMD EPYC).", "phonopy, phonon spectrum and thermal properties from given force constants (20 atoms): 10 s on 4 vCPUs (Intel Xeon).", "phonopy, phonon density of states from given force constants (20 atoms): 5 s on 4 vCPUs (Intel Xeon).", "phonopy, phonon dispersion from given force constants (20 atoms): 2 s on 4 vCPUs (Intel Xeon).", "Together these used 42 vCPU-hours."]}}